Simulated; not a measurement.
{"formula": "Pt3Ge2", "space_group": "Cmcm", "property": "surface energy and work function", "of": {"face": "(1 3 0)", "termination": "Pt, with Ge at 0.44 Å beneath it as cut"}, "method": {"name": "r²SCAN on a slab", "program": "dft", "known_error": "In our r²SCAN tests, work functions were 0.2 eV too low on average and up to 0.7 (37 faces of 16 crystals), and five elements' mean surface energies within 21% of measurement; compounds' are untested."}, "notes": ["The surface stress is rough: in our test on one face of a metal, it went from 0.8 to 1.9 N/m with the mesh and the thickness.", "The cut breaks 19.6 Pt–Ge (2.56 to 2.66 Å) and 9.8 Pt–Pt (2.79 to 2.94 Å) bonds per nm², for the two new faces together.", "The slab is bare and stoichiometric. A learned potential (PET-OMat) chose its cut and starting positions, from which r²SCAN relaxed it. A reconstruction may have been missed, and no other thickness was tried.", "The values leave out spin–orbit coupling.", "The remaining notes are on the crystal's structure and ground state.", "A measured crystal that otherwise matches it is reported with a distortion to a lower symmetry, which the calculated one lacks."], "structure": {"cell": {"a": 3.478, "b": 12.238, "c": 7.605}, "sites": [["Pt", "4c", 0, 0.4653, 0.25], ["Pt", "8f", 0, 0.34, 0.5585], ["Ge", "4a", 0, 0, 0], ["Ge", "4c", 0, 0.2567, 0.25]], "relaxed_in": "r²SCAN", "starting_structure": "a calculated one from the Materials Project", "slab": {"atoms": 40, "thickness_A": 10.6, "surface_cell": {"a": 7.6, "b": 8.04, "gamma": 90.0}}}, "values": {"surface_energy_J_per_m2": 1.03, "work_function_eV": 5.0, "tensile_surface_stress_averaged_over_directions_N_per_m": 1.1, "outer_atoms_move_out_from_slab_middle_A": {"Pt": -0.53}}, "ground_state": {"method": "r²SCAN", "program": "dft", "energy_above_hull_meV_per_atom": 10, "magnetic_order": "none"}, "run_times": {"this_property": ["The learned potential PET-OMat, first guess at the structure, which DFT may not use (10 atoms): 9 s on 4 vCPUs (AMD EPYC).", "The learned potential PET-OMat, screening and relaxations of candidate slabs, 4 runs (at most 112 atoms): from 39 s (1 face) to 12 min (13 faces) on 16 vCPUs, summing to 15 min.", "r²SCAN relaxation in a fixed cell, 3 runs (cell with vacuum): from 5.2 min (40 atoms, 25 k-points, 6 steps) to 24 min (60 atoms, 30 k-points, 5 steps) on 16 vCPUs (AMD EPYC), summing to 35 min.", "r²SCAN single point, 6 runs: from 40 s (10 atoms, 1,400 k-points) to 12 min (60 atoms, 64 k-points, cell with vacuum) on 16 vCPUs (AMD EPYC), summing to 21 min.", "Together these used 19 vCPU-hours.", "These runs were for 3 cuts of its faces together."]}}